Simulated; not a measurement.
{"formula": "Rb2LiAsO4", "space_group": "Cmc2_1", "property": "piezoelectric response", "method": {"name": "r²SCAN, from the Berry phases and stresses of strained cells, the Born charges and the vibrations at Γ, at 0 K", "program": "dft", "known_error": "In our tests of r²SCAN on three crystals like wurtzite, d₃₃ was 2 to 20% from the measured one, and a soft crystal's coefficients, or those whose electrons' and atoms' parts largely cancel, can be much further off."}, "notes": ["The coefficients are the independent ones of one domain, in Voigt's notation, with x along a and y in the plane of a and b. e is for a held strain, and d for a free crystal. Both change sign in the inverted crystal.", "The remaining notes are on the crystal's structure and ground state.", "The gap in r²SCAN is typically 20 to 30% too narrow, by our tests."], "caution": "Some of these results are doubtful; see the notes after them.", "values": {"largest_longitudinal_e_C_per_m2": 0.06, "largest_longitudinal_d_pC_per_N": 2.7, "largest_shear_d_pC_per_N": 6.2, "size_of_hydrostatic_d_pC_per_N": 0.1, "largest_longitudinal_g_mV_m_per_N": 41.0, "largest_thickness_coupling_k2_percent": 0.1, "largest_shear_thickness_coupling_k2_percent": 0.6, "largest_clamped_film_e31f_C_per_m2": 0.1, "largest_harvesting_figure_GPa": 0.16, "e_C_per_m2": {"e15": -0.05, "e24": -0.07, "e31": 0.02, "e32": -0.03, "e33": 0.03}, "d_pC_per_N": {"d15": -5.9, "d24": -6.2, "d31": 0.3, "d32": -1.1, "d33": 0.7}, "elastic_constants_GPa": {"C11": 90.0, "C12": 21.5, "C13": 18.2, "C22": 54.3, "C23": 28.1, "C33": 75.3, "C44": 11.0, "C55": 7.9, "C66": 8.2}}, "structure": {"cell": {"a": 5.803, "b": 11.713, "c": 7.876}, "sites": [["Rb", "4a", 0, 0.0583, 0], ["Rb", "4a", 0, 0.3962, 0.1483], ["Li", "4a", 0, 0.2039, 0.4192], ["As", "4a", 0, 0.3103, 0.7055], ["O", "4a", 0, 0.1666, 0.6732], ["O", "4a", 0, 0.3665, 0.5062], ["O", "8b", 0.2373, 0.355, 0.8107]], "relaxed_in": "r²SCAN", "starting_structure": "a measured one from the Crystallography Open Database"}, "ground_state": {"method": "r²SCAN", "program": "dft", "energy_above_hull_meV_per_atom": 0, "magnetic_order": "none"}, "notes_on_the_results": {"notes": ["The longitudinal e is largest in size along (x, y, z) = (0.00, 0.85, 0.53), at −0.06 C/m². Of that, +0.05 comes from the electrons with the atoms held, and −0.11 from the atoms' shifts, to which the vibration at 795 cm⁻¹ (87% O and 13% As, by kinetic energy) gives −0.12.", "A plate's most nearly longitudinal thickness vibration has a coupling k² of up to 0.1%, with the plate's normal along (x, y, z) = (0.00, 0.85, 0.52). Along it, the static permittivity with the cell held is 7.4, and the stiffness against stretching is 54 GPa. A shear thickness vibration's k² is up to 0.6%, with the normal along b. Its motion is along (x, y, z) = (0.00, 0.00, 1.00), with an e of 0.07 C/m² in size and a stiffness at zero field of 11.0 GPa. The static permittivity along that normal is 7.5.", "In a film that its substrate holds in the plane, the transverse coefficient e₃₁,f, which is the charge on its faces for a stretch in the plane, is up to 0.10 C/m² in size, with the film's normal along (x, y, z) = (0.00, 0.90, 0.43). With that normal, e₃₁,f is +0.10 C/m² for a stretch along (x, y, z) = (0.00, −0.43, 0.90), against +0.03 for one across that. Of the +0.10, −0.04 comes from the electrons with the atoms held, and +0.14 from the atoms' shifts, to which the vibration at 787 cm⁻¹ (81% O and 18% As, by kinetic energy) gives +0.16. The harvesting figure e₃₁,f²/ε is up to 0.16 GPa, with the normal along (x, y, z) = (0.00, 0.90, 0.43), where the film's relative permittivity is 7.4.", "In size, the largest longitudinal d is 2.7 pC/N, along (x, y, z) = (0.00, 0.83, 0.55). The largest voltage coefficient g of a plate with electrodes on its faces, which is d over the free crystal's permittivity, both along its normal, is 41.0 mV m/N, along (x, y, z) = (0.00, 0.83, 0.56). The largest shear coefficient of any cut is 6.2 pC/N in size, with the field along b, and the shear in a plane that contains the field. The hydrostatic coefficient, which is the polarisation that an equal pressure on all sides gives, is 0.1 pC/N in size. For a field along the polar axis, in whichever sense gives the larger result, the least of the three principal strain coefficients is −0.7 pC/N. That is no further from zero than its error of 0.8 pC/N, so its sign isn't settled.", "No total e here reaches 0.1 C/m², and two programs' values can differ by 0.02 C/m², so e and the figures that follow from it are rough."]}, "run_times": {"this_property": ["r²SCAN DFPT Γ-point phonons, permittivity and Born charges with their ground state (16 atoms, 45 k-points, further k-points of its own for the field's response): 51 s on 16 vCPUs (Intel Xeon).", "r²SCAN single point with Berry-phase polarisation, 7 runs (16 atoms, 100 k-points): 21 to 48 s each on 4 vCPUs (Intel Xeon), summing to 4.1 min.", "Together these used 30 vCPU-minutes."]}}